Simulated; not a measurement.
{"series": "On InF₃(01-12), AlCl(CH₃)₂ hands one Cl after another to one In atom", "what_changes": "the number that the atom has already", "about": "These values are gathered from the members' own records, and the series may have further members that aren't given here. A pair of members is compared in the methods that have both. The methods disagree on it if two put it in opposite orders, each by more than any stated margin, and it's otherwise too close to tell if one is within that margin. Signs are counted likewise. A percentage is null where the mean size is within the margin. Agreement between methods doesn't show that they're right.", "quantities": [{"quantity": "the barrier from the lowest earlier minimum on the surface to the saddle, in eV", "methods_and_checks": ["A model of a step in thermal atomic layer etching. Materials and reagents are varied systematically, so this pair needn't be a known or workable etch. A star marks what is bound to the surface. Each gas is the one written molecule, though some would condense or form dimers, as those of Al and Ga do strongly. Plane-wave PAW DFT on slabs in the DFT code, with no zero-point terms. A learned potential proposed the structures, r²SCAN+rVV10 converged them, and any other method is a single point on those. This sort missed our check against the temperatures at which chlorosilanes begin to exchange Cl for F on fluoride powders, which tests only an order. Over 14 cases, the path's highest point over the free reagent in r²SCAN+rVV10 put 16 of 22 like pairs (73%) in the measured order, where the mark was 75% and chance gives 50%. No other reagent or sort of surface was tested. Si(CH₃)₄, which doesn't react, lay above SiCl₄ on 5 of the 5 fluorides that have both values, where the mark was 5 of 6. No single step's measured barrier was found. RPBE has no dispersion term, so can put a state that dispersion binds, as it does a large adsorbed molecule, far too high. The methods' agreement is therefore also counted without it. A search with twice the effort and another seed led DFT to a highest saddle or a product over 0.1 eV lower in 8 of 28 repeated cases (by up to 1.19 eV), and to another sort of outcome in 3. On bare oxides alone, it found a lower one in 4 of 7. "], "members": [{"member": "0", "note": "F* + AlCl(CH₃)₂ → Cl* + AlF(CH₃)₂. Al goes to a bridging F of the same In atom. The Al–F bond is already made at the path's start, and its forming may have a barrier. In r²SCAN+rVV10 this path's own products lie 1.1 eV above the saddle. No path was converged up to one of its minima, so a higher saddle may lie there. Other bonds have also changed by the path's end. Another bond has changed by its saddle, so its barrier may be partly another reaction's. Its own record lists a doubt. It counts from the gas bound at another site. Its saddle is very loose, or another motion's. ", "r²SCAN+rVV10": 0.82, "HSE06-D3(BJ)": 0.99, "rev-vdW-DF2": 0.94, "RPBE": 1.44, "ωB97M-V": 0.85}, {"member": "1", "note": "F* + AlCl(CH₃)₂ → Cl* + AlF(CH₃)₂. Al goes to a bridging F of the same In atom. Another pose relaxed to a reacted state, so there may be an easier way. The Al–F bond is already made at the path's start, and its forming may have a barrier. In r²SCAN+rVV10 this path's own products lie 0.9 eV above the saddle. No path was converged up to one of its minima, so a higher saddle may lie there. Its own record lists a doubt. It counts from the gas bound at another site.", "r²SCAN+rVV10": 1.1, "HSE06-D3(BJ)": 1.34, "rev-vdW-DF2": 1.21, "RPBE": 1.89, "ωB97M-V": 1.16}, {"member": "2", "note": "F* + AlCl(CH₃)₂ → Cl* + AlF(CH₃)₂. Al goes to a bridging F that isn't bonded to that In atom. Once the gas had left, the ligand moved to another atom. The forms with several ligands are from one search alone. Its starting surface may be metastable. The path rises with no saddle."}], "agreement": {"margin": 0.03, "all methods but RPBE": {"on_each_member's_sign": {"agree": 2, "disagree": 0}, "on_each_pair's_order": {"agree": 1, "disagree": 0}}, "all methods": {"on_each_member's_sign": {"agree": 2, "disagree": 0}, "on_each_pair's_order": {"agree": 1, "disagree": 0}}, "HSE06-D3(BJ) against r²SCAN+rVV10": {"on_each_member's_sign": {"agree": 2, "disagree": 0}, "on_each_pair's_order": {"agree": 1, "disagree": 0}, "mean_difference": 0.205, "mean_absolute_difference_as_percent_of_the_mean_size": 21.4, "mean_absolute_difference_in_changes_between_members_as_percent_of_their_mean_size": 25.0}, "rev-vdW-DF2 against r²SCAN+rVV10": {"on_each_member's_sign": {"agree": 2, "disagree": 0}, "on_each_pair's_order": {"agree": 1, "disagree": 0}, "mean_difference": 0.115, "mean_absolute_difference_as_percent_of_the_mean_size": 12.0, "mean_absolute_difference_in_changes_between_members_as_percent_of_their_mean_size": 3.6}, "ωB97M-V against r²SCAN+rVV10": {"on_each_member's_sign": {"agree": 2, "disagree": 0}, "on_each_pair's_order": {"agree": 1, "disagree": 0}, "mean_difference": 0.045, "mean_absolute_difference_as_percent_of_the_mean_size": 4.7, "mean_absolute_difference_in_changes_between_members_as_percent_of_their_mean_size": 10.7}, "RPBE against r²SCAN+rVV10": {"on_each_member's_sign": {"agree": 2, "disagree": 0}, "on_each_pair's_order": {"agree": 1, "disagree": 0}, "mean_difference": 0.705, "mean_absolute_difference_as_percent_of_the_mean_size": 73.4, "mean_absolute_difference_in_changes_between_members_as_percent_of_their_mean_size": 60.7}}}, {"quantity": "the largest rise on the whole way from the reactants to the products, any desorption included, in eV", "methods_and_checks": ["A model of a step in thermal atomic layer etching. Materials and reagents are varied systematically, so this pair needn't be a known or workable etch. A star marks what is bound to the surface. Each gas is the one written molecule, though some would condense or form dimers, as those of Al and Ga do strongly. Plane-wave PAW DFT on slabs in the DFT code, with no zero-point terms. A learned potential proposed the structures, r²SCAN+rVV10 converged them, and any other method is a single point on those. This sort missed our check against the temperatures at which chlorosilanes begin to exchange Cl for F on fluoride powders, which tests only an order. Over 14 cases, the path's highest point over the free reagent in r²SCAN+rVV10 put 16 of 22 like pairs (73%) in the measured order, where the mark was 75% and chance gives 50%. No other reagent or sort of surface was tested. Si(CH₃)₄, which doesn't react, lay above SiCl₄ on 5 of the 5 fluorides that have both values, where the mark was 5 of 6. No single step's measured barrier was found. RPBE has no dispersion term, so can put a state that dispersion binds, as it does a large adsorbed molecule, far too high. The methods' agreement is therefore also counted without it. A search with twice the effort and another seed led DFT to a highest saddle or a product over 0.1 eV lower in 8 of 28 repeated cases (by up to 1.19 eV), and to another sort of outcome in 3. On bare oxides alone, it found a lower one in 4 of 7. "], "members": [{"member": "0", "note": "F* + AlCl(CH₃)₂ → Cl* + AlF(CH₃)₂. Al goes to a bridging F of the same In atom. The Al–F bond is already made at the path's start, and its forming may have a barrier. In r²SCAN+rVV10 this path's own products lie 1.1 eV above the saddle. No path was converged up to one of its minima, so a higher saddle may lie there. Other bonds have also changed by the path's end. Another bond has changed by its saddle, so its barrier may be partly another reaction's. Other bonds changed too, so its value isn't this step's."}, {"member": "1", "note": "F* + AlCl(CH₃)₂ → Cl* + AlF(CH₃)₂. Al goes to a bridging F of the same In atom. Another pose relaxed to a reacted state, so there may be an easier way. The Al–F bond is already made at the path's start, and its forming may have a barrier. In r²SCAN+rVV10 this path's own products lie 0.9 eV above the saddle. No path was converged up to one of its minima, so a higher saddle may lie there. In r²SCAN+rVV10 it is the leaving molecule's desorption (with any later settling of the surface), after the exchange, from the most strongly bound state that a separate search found, into which no path was calculated. Along the path alone it's 2.31 eV. Its own record lists a doubt.", "r²SCAN+rVV10": 2.45, "HSE06-D3(BJ)": 2.36, "rev-vdW-DF2": 2.09, "RPBE": 1.89, "ωB97M-V": 2.38}, {"member": "2", "note": "F* + AlCl(CH₃)₂ → Cl* + AlF(CH₃)₂. Al goes to a bridging F that isn't bonded to that In atom. Once the gas had left, the ligand moved to another atom. The path was followed only to where the leaving halogen is still bonded to the surface, so a saddle may follow, and the rise may be larger. The forms with several ligands are from one search alone. Its starting surface may be metastable. No saddle was found on its path. Its own record lists a doubt.", "r²SCAN+rVV10": 2.15, "HSE06-D3(BJ)": 1.94, "rev-vdW-DF2": 1.73, "RPBE": 0.59, "ωB97M-V": 2.06}], "agreement": {"margin": 0.03, "all methods but RPBE": {"on_each_member's_sign": {"agree": 2, "disagree": 0}, "on_each_pair's_order": {"agree": 1, "disagree": 0}}, "all methods": {"on_each_member's_sign": {"agree": 2, "disagree": 0}, "on_each_pair's_order": {"agree": 1, "disagree": 0}}, "HSE06-D3(BJ) against r²SCAN+rVV10": {"on_each_member's_sign": {"agree": 2, "disagree": 0}, "on_each_pair's_order": {"agree": 1, "disagree": 0}, "mean_difference": -0.15, "mean_absolute_difference_as_percent_of_the_mean_size": 6.5, "mean_absolute_difference_in_changes_between_members_as_percent_of_their_mean_size": 40.0}, "rev-vdW-DF2 against r²SCAN+rVV10": {"on_each_member's_sign": {"agree": 2, "disagree": 0}, "on_each_pair's_order": {"agree": 1, "disagree": 0}, "mean_difference": -0.39, "mean_absolute_difference_as_percent_of_the_mean_size": 17.0, "mean_absolute_difference_in_changes_between_members_as_percent_of_their_mean_size": 20.0}, "ωB97M-V against r²SCAN+rVV10": {"on_each_member's_sign": {"agree": 2, "disagree": 0}, "on_each_pair's_order": {"agree": 1, "disagree": 0}, "mean_difference": -0.08, "mean_absolute_difference_as_percent_of_the_mean_size": 3.5, "mean_absolute_difference_in_changes_between_members_as_percent_of_their_mean_size": 6.7}, "RPBE against r²SCAN+rVV10": {"on_each_member's_sign": {"agree": 2, "disagree": 0}, "on_each_pair's_order": {"agree": 1, "disagree": 0}, "mean_difference": -1.06, "mean_absolute_difference_as_percent_of_the_mean_size": 46.1, "mean_absolute_difference_in_changes_between_members_as_percent_of_their_mean_size": 333.3}}}, {"quantity": "the saddle's energy from the gas, in eV", "methods_and_checks": ["A model of a step in thermal atomic layer etching. Materials and reagents are varied systematically, so this pair needn't be a known or workable etch. A star marks what is bound to the surface. Each gas is the one written molecule, though some would condense or form dimers, as those of Al and Ga do strongly. Plane-wave PAW DFT on slabs in the DFT code, with no zero-point terms. A learned potential proposed the structures, r²SCAN+rVV10 converged them, and any other method is a single point on those. This sort missed our check against the temperatures at which chlorosilanes begin to exchange Cl for F on fluoride powders, which tests only an order. Over 14 cases, the path's highest point over the free reagent in r²SCAN+rVV10 put 16 of 22 like pairs (73%) in the measured order, where the mark was 75% and chance gives 50%. No other reagent or sort of surface was tested. Si(CH₃)₄, which doesn't react, lay above SiCl₄ on 5 of the 5 fluorides that have both values, where the mark was 5 of 6. No single step's measured barrier was found. RPBE has no dispersion term, so can put a state that dispersion binds, as it does a large adsorbed molecule, far too high. The methods' agreement is therefore also counted without it. A search with twice the effort and another seed led DFT to a highest saddle or a product over 0.1 eV lower in 8 of 28 repeated cases (by up to 1.19 eV), and to another sort of outcome in 3. On bare oxides alone, it found a lower one in 4 of 7. "], "members": [{"member": "0", "note": "F* + AlCl(CH₃)₂ → Cl* + AlF(CH₃)₂. Al goes to a bridging F of the same In atom. The Al–F bond is already made at the path's start, and its forming may have a barrier. In r²SCAN+rVV10 this path's own products lie 1.1 eV above the saddle. No path was converged up to one of its minima, so a higher saddle may lie there. Other bonds have also changed by the path's end. Another bond has changed by its saddle, so its barrier may be partly another reaction's. Its own record lists a doubt. Its saddle is very loose, or another motion's. ", "r²SCAN+rVV10": -1.33, "HSE06-D3(BJ)": -1.15, "rev-vdW-DF2": -0.98, "RPBE": 0.26, "ωB97M-V": -1.25}, {"member": "1", "note": "F* + AlCl(CH₃)₂ → Cl* + AlF(CH₃)₂. Al goes to a bridging F of the same In atom. Another pose relaxed to a reacted state, so there may be an easier way. The Al–F bond is already made at the path's start, and its forming may have a barrier. In r²SCAN+rVV10 this path's own products lie 0.9 eV above the saddle. No path was converged up to one of its minima, so a higher saddle may lie there. Its own record lists a doubt.", "r²SCAN+rVV10": -1.07, "HSE06-D3(BJ)": -0.82, "rev-vdW-DF2": -0.73, "RPBE": 0.71, "ωB97M-V": -0.95}, {"member": "2", "note": "F* + AlCl(CH₃)₂ → Cl* + AlF(CH₃)₂. Al goes to a bridging F that isn't bonded to that In atom. Once the gas had left, the ligand moved to another atom. The forms with several ligands are from one search alone. Its starting surface may be metastable. The path rises with no saddle."}], "agreement": {"margin": 0.03, "all methods but RPBE": {"on_each_member's_sign": {"agree": 2, "disagree": 0}, "on_each_pair's_order": {"agree": 1, "disagree": 0}}, "all methods": {"on_each_member's_sign": {"agree": 0, "disagree": 2}, "on_each_pair's_order": {"agree": 1, "disagree": 0}}, "HSE06-D3(BJ) against r²SCAN+rVV10": {"on_each_member's_sign": {"agree": 2, "disagree": 0}, "on_each_pair's_order": {"agree": 1, "disagree": 0}, "mean_difference": 0.215, "mean_absolute_difference_as_percent_of_the_mean_size": 17.9, "mean_absolute_difference_in_changes_between_members_as_percent_of_their_mean_size": 26.9}, "rev-vdW-DF2 against r²SCAN+rVV10": {"on_each_member's_sign": {"agree": 2, "disagree": 0}, "on_each_pair's_order": {"agree": 1, "disagree": 0}, "mean_difference": 0.345, "mean_absolute_difference_as_percent_of_the_mean_size": 28.8, "mean_absolute_difference_in_changes_between_members_as_percent_of_their_mean_size": 3.8}, "ωB97M-V against r²SCAN+rVV10": {"on_each_member's_sign": {"agree": 2, "disagree": 0}, "on_each_pair's_order": {"agree": 1, "disagree": 0}, "mean_difference": 0.1, "mean_absolute_difference_as_percent_of_the_mean_size": 8.3, "mean_absolute_difference_in_changes_between_members_as_percent_of_their_mean_size": 15.4}, "RPBE against r²SCAN+rVV10": {"on_each_member's_sign": {"agree": 0, "disagree": 2}, "on_each_pair's_order": {"agree": 1, "disagree": 0}, "mean_difference": 1.69, "mean_absolute_difference_as_percent_of_the_mean_size": 140.4, "mean_absolute_difference_in_changes_between_members_as_percent_of_their_mean_size": 73.1}}}, {"quantity": "the adsorption energy, in eV", "methods_and_checks": ["A model of a step in thermal atomic layer etching. Materials and reagents are varied systematically, so this pair needn't be a known or workable etch. A star marks what is bound to the surface. Each gas is the one written molecule, though some would condense or form dimers, as those of Al and Ga do strongly. Plane-wave PAW DFT on slabs in the DFT code, with no zero-point terms. A learned potential proposed the structures, r²SCAN+rVV10 converged them, and any other method is a single point on those. This sort missed our check against the temperatures at which chlorosilanes begin to exchange Cl for F on fluoride powders, which tests only an order. Over 14 cases, the path's highest point over the free reagent in r²SCAN+rVV10 put 16 of 22 like pairs (73%) in the measured order, where the mark was 75% and chance gives 50%. No other reagent or sort of surface was tested. Si(CH₃)₄, which doesn't react, lay above SiCl₄ on 5 of the 5 fluorides that have both values, where the mark was 5 of 6. No single step's measured barrier was found. RPBE has no dispersion term, so can put a state that dispersion binds, as it does a large adsorbed molecule, far too high. The methods' agreement is therefore also counted without it. A search with twice the effort and another seed led DFT to a highest saddle or a product over 0.1 eV lower in 8 of 28 repeated cases (by up to 1.19 eV), and to another sort of outcome in 3. On bare oxides alone, it found a lower one in 4 of 7. "], "members": [{"member": "0", "note": "F* + AlCl(CH₃)₂ → Cl* + AlF(CH₃)₂. The gas is bound as an adduct, by its Al to the surface's F. Its own record lists a doubt.", "r²SCAN+rVV10": -2.15, "HSE06-D3(BJ)": -2.15, "rev-vdW-DF2": -1.92, "RPBE": -1.18, "ωB97M-V": -2.1}, {"member": "1", "note": "F* + AlCl(CH₃)₂ → Cl* + AlF(CH₃)₂. The gas is bound as an adduct, by its Al to the surface's F. Its own record lists a doubt.", "r²SCAN+rVV10": -2.17, "HSE06-D3(BJ)": -2.17, "rev-vdW-DF2": -1.94, "RPBE": -1.18, "ωB97M-V": -2.11}, {"member": "2", "note": "F* + AlCl(CH₃)₂ → Cl* + AlF(CH₃)₂. The gas is bound as an adduct, by its Al to the surface's F. Once the gas had left, the ligand moved to another atom. The forms with several ligands are from one search alone. Its starting surface may be metastable. Its own record lists a doubt.", "r²SCAN+rVV10": -2.38, "HSE06-D3(BJ)": -2.2, "rev-vdW-DF2": -2.02, "RPBE": -0.63, "ωB97M-V": -2.31}], "agreement": {"margin": 0.03, "all methods but RPBE": {"on_each_member's_sign": {"agree": 3, "disagree": 0}, "on_each_pair's_order": {"agree": 1, "disagree": 0, "too_close_to_tell": 2}}, "all methods": {"on_each_member's_sign": {"agree": 3, "disagree": 0}, "on_each_pair's_order": {"agree": 0, "disagree": 2, "too_close_to_tell": 1}}, "HSE06-D3(BJ) against r²SCAN+rVV10": {"on_each_member's_sign": {"agree": 3, "disagree": 0}, "on_each_pair's_order": {"agree": 1, "disagree": 0, "too_close_to_tell": 2}, "mean_difference": 0.06, "mean_absolute_difference_as_percent_of_the_mean_size": 2.7, "mean_absolute_difference_in_changes_between_members_as_percent_of_their_mean_size": 78.3}, "rev-vdW-DF2 against r²SCAN+rVV10": {"on_each_member's_sign": {"agree": 3, "disagree": 0}, "on_each_pair's_order": {"agree": 2, "disagree": 0, "too_close_to_tell": 1}, "mean_difference": 0.273, "mean_absolute_difference_as_percent_of_the_mean_size": 12.2, "mean_absolute_difference_in_changes_between_members_as_percent_of_their_mean_size": 56.5}, "ωB97M-V against r²SCAN+rVV10": {"on_each_member's_sign": {"agree": 3, "disagree": 0}, "on_each_pair's_order": {"agree": 2, "disagree": 0, "too_close_to_tell": 1}, "mean_difference": 0.06, "mean_absolute_difference_as_percent_of_the_mean_size": 2.7, "mean_absolute_difference_in_changes_between_members_as_percent_of_their_mean_size": 8.7}, "RPBE against r²SCAN+rVV10": {"on_each_member's_sign": {"agree": 3, "disagree": 0}, "on_each_pair's_order": {"agree": 0, "disagree": 2, "too_close_to_tell": 1}, "mean_difference": 1.24, "mean_absolute_difference_as_percent_of_the_mean_size": 55.4, "mean_absolute_difference_in_changes_between_members_as_percent_of_their_mean_size": 339.1}}}, {"quantity": "the reaction energy, in eV", "methods_and_checks": ["A model of a step in thermal atomic layer etching. Materials and reagents are varied systematically, so this pair needn't be a known or workable etch. A star marks what is bound to the surface. Each gas is the one written molecule, though some would condense or form dimers, as those of Al and Ga do strongly. Plane-wave PAW DFT on slabs in the DFT code, with no zero-point terms. A learned potential proposed the structures, r²SCAN+rVV10 converged them, and any other method is a single point on those. This sort missed our check against the temperatures at which chlorosilanes begin to exchange Cl for F on fluoride powders, which tests only an order. Over 14 cases, the path's highest point over the free reagent in r²SCAN+rVV10 put 16 of 22 like pairs (73%) in the measured order, where the mark was 75% and chance gives 50%. No other reagent or sort of surface was tested. Si(CH₃)₄, which doesn't react, lay above SiCl₄ on 5 of the 5 fluorides that have both values, where the mark was 5 of 6. No single step's measured barrier was found. RPBE has no dispersion term, so can put a state that dispersion binds, as it does a large adsorbed molecule, far too high. The methods' agreement is therefore also counted without it. A search with twice the effort and another seed led DFT to a highest saddle or a product over 0.1 eV lower in 8 of 28 repeated cases (by up to 1.19 eV), and to another sort of outcome in 3. On bare oxides alone, it found a lower one in 4 of 7. "], "members": [{"member": "0", "note": "F* + AlCl(CH₃)₂ → Cl* + AlF(CH₃)₂. The surface after is in the lowest form that was found with the ligand on that atom, and not the path's own. Its own record lists a doubt.", "r²SCAN+rVV10": -0.53, "rev-vdW-DF2": -0.59, "RPBE": -0.42, "HSE06-D3(BJ)": -0.59, "ωB97M-V": -0.55}, {"member": "1", "note": "F* + AlCl(CH₃)₂ → Cl* + AlF(CH₃)₂. Its own record lists a doubt.", "r²SCAN+rVV10": -0.2, "HSE06-D3(BJ)": -0.23, "rev-vdW-DF2": -0.28, "RPBE": -0.04, "ωB97M-V": -0.22}, {"member": "2", "note": "F* + AlCl(CH₃)₂ → Cl* + AlF(CH₃)₂. Once the gas had left, the ligand moved to another atom. A first search with the ligand held on the reacting atom put it 0.1 eV higher in r²SCAN+rVV10. The forms with several ligands are from one search alone. Its starting surface may be metastable. Its own record lists a doubt.", "r²SCAN+rVV10": -0.23, "HSE06-D3(BJ)": -0.26, "rev-vdW-DF2": -0.3, "RPBE": -0.04, "ωB97M-V": -0.24}], "agreement": {"margin": 0.03, "all methods but RPBE": {"on_each_member's_sign": {"agree": 3, "disagree": 0}, "on_each_pair's_order": {"agree": 2, "disagree": 0, "too_close_to_tell": 1}}, "all methods": {"on_each_member's_sign": {"agree": 3, "disagree": 0}, "on_each_pair's_order": {"agree": 2, "disagree": 0, "too_close_to_tell": 1}}, "rev-vdW-DF2 against r²SCAN+rVV10": {"on_each_member's_sign": {"agree": 3, "disagree": 0}, "on_each_pair's_order": {"agree": 2, "disagree": 0, "too_close_to_tell": 1}, "mean_difference": -0.07, "mean_absolute_difference_as_percent_of_the_mean_size": 21.9, "mean_absolute_difference_in_changes_between_members_as_percent_of_their_mean_size": 6.1}, "HSE06-D3(BJ) against r²SCAN+rVV10": {"on_each_member's_sign": {"agree": 3, "disagree": 0}, "on_each_pair's_order": {"agree": 2, "disagree": 0, "too_close_to_tell": 1}, "mean_difference": -0.04, "mean_absolute_difference_as_percent_of_the_mean_size": 12.5, "mean_absolute_difference_in_changes_between_members_as_percent_of_their_mean_size": 9.1}, "ωB97M-V against r²SCAN+rVV10": {"on_each_member's_sign": {"agree": 3, "disagree": 0}, "on_each_pair's_order": {"agree": 2, "disagree": 0, "too_close_to_tell": 1}, "mean_difference": -0.0167, "mean_absolute_difference_as_percent_of_the_mean_size": 5.2, "mean_absolute_difference_in_changes_between_members_as_percent_of_their_mean_size": 3.0}, "RPBE against r²SCAN+rVV10": {"on_each_member's_sign": {"agree": 3, "disagree": 0}, "on_each_pair's_order": {"agree": 2, "disagree": 0, "too_close_to_tell": 1}, "mean_difference": 0.153, "mean_absolute_difference_as_percent_of_the_mean_size": 47.9, "mean_absolute_difference_in_changes_between_members_as_percent_of_their_mean_size": 24.2}}}]}